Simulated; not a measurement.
{"formula": "Ca3Cu2Zn2As4", "space_group": "P-3m1", "property": "point defect", "of": {"defect": "Cu on Zn's site"}, "method": {"name": "HSE06 supercell at one k-point, with the atoms held where r²SCAN left them after a search in PBEsol, and corrected for its size", "program": "VASP 6.6.1, with our DFT code for the band gap and the permittivities, and pydefect 0.10.1 for the correction"}, "notes": ["Charges from +1 to −3 were calculated, in a supercell of 77 atoms whose images lie 11.0 Å apart. There, at one mean-value k-point, away from Γ, VASP relaxed 15 defect structures with PBEsol, and then, with r²SCAN, the best at each charge that the defect held. A relaxation stops, often at its first step in the second functional, once it is predicted to gain under 4 meV more in the first or 8 meV in the second, and that gain is counted. One that runs out of steps may have up to 50 meV left. The size correction (after Kumagai and Oba) uses a static permittivity of 17 to 21 by axis, from our DFT code's perturbation theory with r²SCAN. That functional gives this crystal a direct gap of only 0.21 eV, so the permittivity is a rough one, from a coarse k-mesh that avoids the points of high symmetry.", "Where Cu has a partly filled d or f shell, its levels are less sure, since its structures and spins come from semilocal functionals, and a hybrid too can misplace such a shell.", "Only the nearest neighbours are listed, so longer bonds may be left out.", "A shallow level's depth isn't the hybrid's own, since the model takes its mass and permittivity from the study in r²SCAN."], "caution": "Some of these results are doubtful; see the notes after them.", "values": {"host_band_gap_eV": 0.67, "stable_charges": [0, -1], "transition_levels": [{"charges": "0/-1", "above_valence_band_eV": 0.0, "below_conduction_band_eV": 0.67, "kind": "shallow acceptor"}]}, "structure": {"cell": {"a": 4.155, "c": 14.911}, "sites": [["Ca", "1a", 0, 0, 0], ["Ca", "2c", 0, 0, 0.2661], ["Cu", "2d", "1/3", "2/3", 0.1347], ["Zn", "2d", "1/3", "2/3", 0.5616], ["As", "2d", "1/3", "2/3", 0.3876], ["As", "2d", "1/3", "2/3", 0.8669]], "relaxed_in": "r²SCAN", "starting_structure": "a calculated one from the Open Quantum Materials Database"}, "ground_state": {"method": "r²SCAN", "program": "our DFT code", "energy_above_hull_meV_per_atom": 0, "magnetic_order": "none"}, "notes_on_the_results": {"notes": ["VASP then ran HSE06 on two of the defect's structures and on the perfect cell, with the atoms held. Those are the states that were stable in r²SCAN or might become so, with any other spin that lay lowest in PBEsol but that neither of the two could hold, and the hybrid hasn't tested any other charge. The valence-band top is the perfect cell's highest level, moved by r²SCAN's step from its k-point to the true top, and the gap of 0.7 eV is HSE06's by our DFT code.", "As the Fermi level rises through the gap, the defect's charge goes from 0 to −1. (0/−1) is shallow: no deeper state of its hole was found, and a hydrogen-like model with a calculated band mass of 0.25 free-electron masses binds it by under 0.01 eV. No positive state was found to be stable in the gap.", "Counting from the valence-band top, the study from r²SCAN's energies, in the same gap, has (0/−1) shallow, under 0.01 eV from the valence-band top by a hydrogen-like model.", "At a charge of −1, it has 4 As at 2.48 to 2.63 Å and 3 Zn at 2.91 Å, where Zn had 4 As at 2.52 to 2.59 Å and 3 Zn at 3.02 Å.", "In HSE06 some of the charge is in a band at a charge of 0, so that state is left out.", "These further numbers aren't settled. A state at a charge of 0 isn't counted, since some of the charge is in a band. If it is counted, then by HSE06's own states, at 0 and −1, (0/−1) lies 0.30 eV inside the valence band. The energy of so spread a hole depends on the cell. At its one k-point, the perfect crystal's highest filled level lies 0.50 eV below the valence-band top, and the hole gains up to 0.08 eV by exchange with itself.", "The remaining notes are on the crystal's structure and ground state.", "In r²SCAN, a gap as narrow as this crystal's is often half the real one, or less."], "on_the_method": {"known_error": "This sort of defect wasn't checked systematically, but donors' levels deeper than 0.1 eV were 0.3 eV from measured ones on average, and anion vacancies' 0.5 eV."}}, "run_times": {"this_property": ["Our DFT code, r²SCAN single point (11 atoms, 72 k-points): 8 s on 4 vCPUs (AMD EPYC).", "Our DFT code, HSE06 single point with band energies, 3 runs (11 atoms, 98 k-points): from 69 s (bands at 1 k-point) to 2.2 min (bands at 4 k-points) on 16 vCPUs (AMD EPYC), summing to 4.7 min.", "Our DFT code, r²SCAN single point with band energies (11 atoms, 98 k-points, bands at 4 k-points): 7 s on 4 vCPUs (AMD EPYC).", "Our DFT code, r²SCAN DFPT permittivity and Born charges with their ground state (11 atoms, 54 k-points): 3.0 min on 16 vCPUs (AMD EPYC).", "Our DFT code, r²SCAN DFPT Γ-point phonons with their ground state (11 atoms, 54 k-points): 8.1 min on 16 vCPUs (AMD EPYC).", "pydefect, finite-size charge corrections, 15 runs: 2 to 3 s each on 4 vCPUs (AMD EPYC), summing to 31 s.", "Its runs, timed or not, include those on the perfect crystal, and the semilocal search for the defect's structures."]}}